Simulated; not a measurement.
{"formula": "InAlCr2O6", "space_group": "R3", "property": "phonon spectrum", "method": {"name": "harmonic phonons by finite displacements in r²SCAN+U", "program": "The DFT code for the forces and phonopy 4.13 for the interpolation, with our own scripts for the force constants and sums", "known_error": "In our tests of r²SCAN on magnetic insulators, mostly with a U, the highest optical frequency at Γ, without any longitudinal shift, was typically 1% from the measured one and at worst 35% (17 crystals), and the entropy, which lacks the spins' part, up to 22% too low (4)."}, "notes": ["The force constants are from frozen waves at 4 distinct wavevectors, on a superlattice that is at least 10 Å across.", "The LO–TO splitting is from Born charges and ε∞ found by perturbation theory with PBEsol+U, on the crystal as relaxed in PBEsol+U, with a U of 2.8 eV on Cr, so the longitudinal modes and the highest frequency are less sure than the rest.", "The optical frequencies at Γ are without the shift of the longitudinal modes.", "The sums over the modes are given whether or not the crystal survives to each temperature, and leave out anharmonicity, thermal expansion and the spins' part.", "An instability between the calculated wavevectors could be missed, as could a weak one to a uniform strain.", "The Debye temperature is that of a Debye spectrum with the same mean frequency, and can lie far from the usual one, which rests on the sound waves.", "The dispersion's lines are in the reciprocal axes of the conventional cell, and run from Γ up to the wave that doubles the primitive cell. A point with * is interpolated, which is least sure for the lowest branches, and can make a real mode imaginary. At ζ = 0 the longitudinal modes have their shift for that direction.", "Wavevectors q are in the reciprocal axes of the conventional cell.", "The remaining notes are on the crystal's structure and ground state.", "In our tests on oxides, the gap in r²SCAN with a U missed measured ones by 0.5 eV on average, and was about as often too wide as too narrow.", "r²SCAN+U can choose the wrong magnetic order, or give one to a crystal that really has none."], "structure": {"cell": {"a": 5.071, "c": 13.647}, "sites": [["In", "3a", 0, 0, 0], ["Al", "3a", 0, 0, 0.4881], ["Cr", "3a", 0, 0, 0.2864], ["Cr", "3a", 0, 0, 0.7921], ["O", "9b", 0.0179, 0.3449, 0.5491], ["O", "9b", 0.0269, 0.7285, 0.3906]], "relaxed_in": "r²SCAN+U (U = 1 eV on Cr)", "starting_structure": "a calculated one from the Alexandria database"}, "values": {"has_imaginary_modes": false, "highest_frequency_cm-1": 712, "optical_frequencies_at_gamma_cm-1": [172, 219, 219, 305, 324, 324, 338, 338, 374, 385, 385, 424, 424, 442, 455, 484, 484, 510, 510, 516, 538, 568, 568, 648, 648, 648, 677], "highest_longitudinal_frequency_at_gamma_cm-1": 705, "frequencies_at_zone_boundary_cm-1": {"q = (0, 1/2, 1)": [117, 138, 150, 203, 219, 245, 259, 274, 300, 320, 334, 363, 385, 394, 419, 427, 441, 455, 476, 506, 529, 535, 539, 569, 583, 591, 637, 660, 682, 698], "q = (1/2, 0, 1/2)": [120, 136, 137, 187, 209, 255, 281, 288, 308, 332, 343, 350, 384, 402, 406, 420, 448, 457, 474, 493, 513, 516, 545, 558, 580, 591, 653, 672, 695, 706], "q = (0, 0, 3/2)": [131, 131, 142, 183, 183, 263, 276, 294, 294, 338, 369, 369, 394, 394, 430, 430, 435, 438, 484, 484, 513, 513, 563, 572, 572, 639, 641, 641, 695, 712]}, "dispersion_cm-1": {"(ζ, 0, 0)": {"ζ = 0": [0, 0, 0, 172, 219, 224, 305, 324, 326, 338, 338, 374, 385, 390, 424, 425, 442, 455, 484, 485, 510, 516, 538, 562, 568, 645, 648, 648, 677, 705], "ζ = 3/4*": [115, 122, 144, 201, 217, 234, 266, 286, 301, 343, 354, 364, 382, 398, 411, 429, 437, 451, 484, 501, 508, 528, 546, 571, 579, 605, 641, 662, 691, 703], "ζ = 3/2": [117, 138, 150, 203, 219, 245, 259, 274, 300, 320, 334, 363, 385, 394, 419, 427, 441, 455, 476, 506, 529, 535, 539, 569, 583, 591, 637, 660, 682, 698]}, "(ζ, ζ, 0)": {"ζ = 0": [0, 0, 0, 172, 219, 224, 305, 324, 326, 338, 338, 374, 385, 390, 424, 425, 442, 455, 484, 485, 510, 516, 538, 562, 568, 645, 648, 648, 677, 705], "ζ = 1/3*": [120, 136, 145, 202, 217, 246, 254, 275, 314, 332, 344, 367, 377, 390, 407, 421, 448, 459, 481, 502, 517, 524, 544, 556, 577, 589, 647, 671, 692, 697], "ζ = 1/2": [117, 138, 150, 203, 219, 245, 259, 274, 300, 320, 334, 363, 385, 394, 419, 427, 441, 455, 476, 506, 529, 535, 539, 569, 583, 591, 637, 660, 682, 698]}, "(0, 0, ζ)": {"ζ = 0": [0, 0, 0, 179, 219, 219, 309, 324, 324, 338, 338, 385, 385, 405, 424, 424, 450, 457, 484, 484, 510, 510, 536, 568, 568, 643, 648, 648, 673, 700], "ζ = 3/4*": [82, 85, 125, 192, 202, 213, 294, 301, 309, 357, 359, 378, 387, 400, 417, 430, 432, 458, 480, 486, 510, 514, 551, 566, 575, 640, 641, 648, 686, 706], "ζ = 3/2": [131, 131, 142, 183, 183, 263, 276, 294, 294, 338, 369, 369, 394, 394, 430, 430, 435, 438, 484, 484, 513, 513, 563, 572, 572, 639, 641, 641, 695, 712]}}, "density_of_states": {"bin_width_cm-1": 40, "percent_of_modes": [0, 0, 3, 6, 2, 5, 7, 5, 7, 8, 9, 8, 8, 8, 8, 2, 6, 7]}, "mean_frequency_cm-1": 415, "mean_frequency_by_element_cm-1": {"In": 180, "Al": 395, "Cr": 322, "O": 488}, "debye_temperature_of_the_mean_frequency_K": 796, "widest_gap_cm-1": 16, "branch_groups": [{"branches": 3, "range_cm-1": [0, 153], "kinetic_energy_percent": {"In": 69, "Cr": 15, "O": 13}}, {"branches": 15, "range_cm-1": [169, 462], "kinetic_energy_percent": {"O": 46, "Cr": 32, "Al": 16}}, {"branches": 12, "range_cm-1": [473, 712], "kinetic_energy_percent": {"O": 89}}], "zero_point_energy_meV_per_atom": 77.1, "vibrational_free_energy_meV_per_atom": {"50 K": 77, "100 K": 76, "200 K": 71, "298 K": 59, "600 K": -10, "1000 K": -157}, "vibrational_entropy_J_per_K_mol_atoms": {"50 K": 0.4, "100 K": 2.3, "200 K": 8.3, "298 K": 14.5, "600 K": 28.9, "1000 K": 40.9}, "isochoric_heat_capacity_J_per_K_mol_atoms": {"50 K": 1.2, "100 K": 4.9, "200 K": 12.9, "298 K": 17.8, "600 K": 22.7, "1000 K": 24.1}, "isochoric_specific_heat_at_298_K_J_per_g_K": 0.52, "mean_on_site_force_constant_N_per_m": {"In": 300, "Al": 272, "Cr": 366, "O": 243}, "rms_displacement_along_one_axis_at_298_K_Å": {"In": 0.059, "Al": 0.058, "Cr": 0.052, "O": 0.064}, "rms_displacement_along_one_axis_at_0_K_Å": {"In": 0.032, "Al": 0.043, "Cr": 0.035, "O": 0.05}, "rms_displacement_by_axis_at_298_K_Å": {"In": {"c": 0.063, "perpendicular to c": 0.057}, "Al": {"c": 0.06, "perpendicular to c": 0.057}, "Cr": {"c": 0.054, "perpendicular to c": 0.052}, "O": {"c": 0.067, "perpendicular to c": 0.063}}}, "ground_state": {"method": "r²SCAN+U", "program": "dft", "energy_above_hull_meV_per_atom": 54, "magnetic_order": "ferromagnetic"}, "notes_on_the_results": {"notes": ["The zone's boundary is listed only where a wave doubles the cell. The softest mode there has 75% of its kinetic energy on In, 12% on Cr and 11% on O. In moves furthest.", "The forces are those of its calculated ferromagnetic order at 0 K."]}, "run_times": {"this_property": ["r²SCAN+U single point (10 atoms, 200 k-points, spin-polarised): 23 s on 4 vCPUs (AMD EPYC).", "r²SCAN+U single point, 92 runs (spin-polarised): from 10 s (10 atoms, 200 k-points) to 49 s (20 atoms, 100 k-points) on 16 vCPUs, summing to 31 min.", "PBEsol+U single point, 2 runs (10 atoms, spin-polarised): 8 s (98 k-points) and 23 s (432 k-points) on 4 vCPUs (Intel Xeon).", "PBEsol+U relaxation (10 atoms, 98 k-points, spin-polarised, 5 steps): 15 s on 4 vCPUs (AMD EPYC).", "PBEsol+U single point with band energies (10 atoms, 432 k-points, bands at 92 k-points, spin-polarised): 9 s on 16 vCPUs (AMD EPYC).", "PBEsol+U single point with band energies, 2 runs (10 atoms, 432 k-points, spin-polarised): 19 s (bands at 23 k-points) and 24 s (bands at 15 k-points) on 4 vCPUs.", "PBEsol+U DFPT permittivity and Born charges with their ground state (10 atoms, 162 k-points, further k-points of its own for the field's response, spin-polarised): 23 s on 16 vCPUs (AMD EPYC).", "phonopy, phonon spectrum and thermal properties from given force constants (10 atoms): 5 s on 4 vCPUs (AMD EPYC).", "phonopy, phonon density of states from given force constants (10 atoms): 3 s on 4 vCPUs (AMD EPYC).", "phonopy, phonon dispersion from given force constants (10 atoms): 1 s on 4 vCPUs (AMD EPYC).", "Together these used 8.6 vCPU-hours."]}}